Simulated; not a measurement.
{"formula": "AgBSe2", "space_group": "P-1", "property": "lattice thermal conductivity", "of": {"temperature_K": 300}, "method": {"name": "the phonons' Boltzmann equation with three-phonon, four-phonon and isotope scattering, and wave-like tunnelling between branches, on forces from r²SCAN+rVV10", "program": "The DFT code, phono3py 4.13 and FourPhonon 1.3, with our own scripts for the force constants", "known_error": "In our test of r²SCAN+rVV10 near 300 K on 14 crystals of layers or chains, and none of molecules, it was typically a factor of 1.4 from the measured value, and mostly too high."}, "notes": ["The crystal is taken as perfectly ordered, and any mixing of its elements on one kind of site, as in a solid solution, would usually lower the conductivity, and greatly if their masses differ widely.", "The conductivity is a mean over directions, for the perfect lattice as it is at 0 K, whether or not that survives to this temperature.", "The force constants were fitted to the forces in 178 randomly displaced supercells, with Born charges found by perturbation theory with r²SCAN.", "The strongest bonds set the cubic forces' share, which says little of a loosely held atom.", "The carriers' medians are weighted by the heat that each mode carries, and that of the free path needn't be the product of the other two. These medians follow whichever modes still carry the heat, so more scattering can raise them.", "Branches are counted from the lowest at each wavevector.", "The phonons' mesh has 1,215 wavevectors, and a listed mode's share of the heat is that of all its equivalent wavevectors together. The modes nearest Γ also stand for the longer waves that the mesh misses, so their shares, and those of the lowest frequencies, depend on the mesh. The four-phonon rates are sampled at random, so the lifetime and share of a mode that is scattered mostly that way can be far off.", "Tunnelling between branches is in the conductivity, and is left out of the shares of the heat and of the medians.", "An element's sites are numbered in the order in which the structure lists them.", "Wavevectors q are in the reciprocal axes of the conventional cell.", "The remaining notes are on the crystal's structure and ground state.", "r²SCAN+rVV10 puts Cu's and Ag's filled d levels too high, so such a compound's gap is typically 0.6 to 1.1 eV too narrow, and can close."], "caution": "Some of these results are doubtful; see the notes after them.", "values": {"conductivity_W_per_m_K": 0.74, "conductivity_by_axis_W_per_m_K": {"a": null, "b": null, "c": null}, "principal_conductivities_W_per_m_K": [null, null, 1.1], "isotopically_pure_conductivity_W_per_m_K": 0.75, "conductivity_in_100_nm_grains_W_per_m_K": 0.59, "frequency_below_which_heat_is_carried_in_100_nm_grains_cm-1": {"50%": 25, "90%": 90}, "percent_of_heat_by_the_lowest_three_branches_in_100_nm_grains": 80, "lattice_thermal_diffusivity_mm2_per_s": 0.5, "isochoric_heat_capacity_MJ_per_m3_K": 1.48, "heat_carriers": {"median_free_path_nm": 18, "median_speed_km_per_s": 1.4, "median_lifetime_ps": 11, "percent_of_heat_capacity_that_carries_half_the_heat": 0.73}, "frequency_below_which_heat_is_carried_cm-1": {"50%": 22, "90%": 71}, "percent_of_heat_by_frequency_cm-1": {"0 to 20": 47, "20 to 40": 37, "40 to 60": 5, "60 to 80": 1, "80 to 100": 4, "100 to 120": 2, "over 120": 3}, "percent_of_heat_by_branch": {"1": 25, "2": 29, "3": 30, "4": 3, "5": 2, "6": 1, "7 to 24": 10}, "modes_that_carry_the_most_heat": [{"branch": 3, "at": "q = (1/15, 0, 0)", "equivalent_wavevectors": 2, "frequency_cm-1": 14, "speed_km_per_s": 2.7, "lifetime_ps": 50, "percent_of_heat": 3.6}, {"branch": 3, "at": "q = (0, 1/9, 0)", "equivalent_wavevectors": 2, "frequency_cm-1": 17, "speed_km_per_s": 3.1, "lifetime_ps": 30, "percent_of_heat": 3.1}, {"branch": 3, "at": "q = (0, 1/9, 1/9)", "equivalent_wavevectors": 2, "frequency_cm-1": 18, "speed_km_per_s": 3.0, "lifetime_ps": 20, "percent_of_heat": 1.9}, {"branch": 3, "at": "q = (0, 0, 1/9)", "equivalent_wavevectors": 2, "frequency_cm-1": 13, "speed_km_per_s": 2.1, "lifetime_ps": 33, "percent_of_heat": 1.6}, {"branch": 3, "at": "q = (1/15, 0, 1/9)", "equivalent_wavevectors": 2, "frequency_cm-1": 17, "speed_km_per_s": 2.4, "lifetime_ps": 28, "percent_of_heat": 1.5}, {"branch": 3, "at": "q = (1/15, 1/9, 1/9)", "equivalent_wavevectors": 2, "frequency_cm-1": 18, "speed_km_per_s": 2.5, "lifetime_ps": 25, "percent_of_heat": 1.4}, {"branch": 2, "at": "q = (1/15, 0, 0)", "equivalent_wavevectors": 2, "frequency_cm-1": 8, "speed_km_per_s": 1.7, "lifetime_ps": 48, "percent_of_heat": 1.3}, {"branch": 2, "at": "q = (1/15, 1/9, 0)", "equivalent_wavevectors": 2, "frequency_cm-1": 12, "speed_km_per_s": 1.5, "lifetime_ps": 60, "percent_of_heat": 1.3}], "heat_capacity_weighted_anharmonic_linewidth_percent_of_frequency": 6.0, "cubic_forces_at_classical_thermal_displacements_percent_of_harmonic": 19, "four_phonon_percent_of_heat_carrying_phonons_scattering": 22, "tunnelling_percent_of_conductivity": 16}, "structure": {"cell": {"a": 4.411, "b": 7.189, "c": 7.056, "alpha": 59.59, "beta": 85.59, "gamma": 88.16}, "sites": [["Ag", "2i", 0.245, 0.1204, 0.5056], ["B", "2i", 0.1033, 0.5802, 0.6024], ["Se", "2i", 0.1013, 0.7085, 0.2771], ["Se", "2i", 0.2682, 0.6894, 0.7714]], "relaxed_in": "r²SCAN+rVV10", "starting_structure": "a calculated one from the Alexandria database"}, "ground_state": {"method": "r²SCAN+rVV10", "program": "dft", "energy_above_hull_meV_per_atom": 117, "magnetic_order": "none"}, "notes_on_the_results": {"notes": ["The direction of the lowest principal value lies 6° from the normal to a and b.", "The lowest value by direction isn't settled, since much of it is tunnelling between modes, which this method overestimates across weakly bound layers or chains. So only the highest counts as a value.", "The conductivity would be 28% higher without four-phonon scattering, and 1% lower in the relaxation-time approximation.", "Our own correction for the longest sound waves, which phono3py's mesh samples poorly, gives 12% of the conductivity.", "The grains' walls are taken to scatter every phonon. The conductivity in grains includes 0.12 W/(m K) of tunnelling, which was calculated again with the walls' scattering added to the modes' widths.", "Tunnelling isn't calculated again for the mean values without four-phonon scattering and with one isotope of each element, but is held at 0.12 W/(m K).", "By the fitted force constants, the lowest optical mode at Γ is 46 cm⁻¹, with 78% of its kinetic energy on Ag and 21% on Se (17% on Se2); and the lowest mode of the waves that double the cell, at q = (0, 0, 1/2), is 20 cm⁻¹, moving the atoms mostly along a, with 49% of its kinetic energy on Ag and 47% on Se (28% on Se1 and 19% on Se2). Under 40 cm⁻¹ the fit can be off by tens of cm⁻¹, and can hide a weak instability. A mode can be low because its atoms are heavy, so these shares needn't show which atom is held most loosely.", "At 300 K its phonons are strongly damped. Heat then also shifts their frequencies, which is left out, and can change the value by a third or more.", "A separate calculation of its harmonic spectrum, by frozen waves, found no imaginary mode at its own wavevectors.", "The remaining notes are on the crystal's structure and ground state.", "Another structure of this formula, one built by analogy with a form of CuBSe₂, in space group I-42d, lies 71 meV per atom below the crystal."]}, "run_times": {"this_property": ["Drawing of randomly displaced supercells: 2 s on 4 vCPUs (AMD EPYC).", "r²SCAN+rVV10 single point, 142 runs: from 7 s (32 atoms, 2×2×2 k-mesh) to 18 s (40 atoms, 12 k-points) on 16 vCPUs (AMD EPYC), summing to 28 min.", "r²SCAN+rVV10 single point, 40 runs (24 atoms): from 15 s (2×2×2 k-mesh) to 21 s (12 k-points) on 4 vCPUs (AMD EPYC), summing to 12 min.", "r²SCAN DFPT permittivity and Born charges with their ground state (8 atoms, 140 k-points, further k-points of its own for the field's response): 93 s on 16 vCPUs (AMD EPYC).", "phono3py and FourPhonon, phonon Boltzmann transport with three-phonon scattering and randomly sampled four-phonon processes, after a fit of force constants to given forces (8 atoms, 1,215 three-phonon q-points): 7.2 min on 16 vCPUs (AMD EPYC).", "Together these used 11 vCPU-hours."]}}